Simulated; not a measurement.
{"formula": "CdBeTe2", "space_group": "I-42d", "property": "electric field gradients and quadrupole couplings", "method": {"name": "r²SCAN+rVV10", "program": "dft", "known_error": "In our tests on 74 crystals, 83 quadrupole couplings of various elements lay typically 10% from the measured ones, and within 25% four times in five, though small ones can be far off."}, "notes": ["The gradients are for atoms at rest. Vzz is the tensor's principal value of largest size. A coupling is the size of eQVzz/h, for the isotope's tabulated quadrupole moment Q (Stone, IAEA, INDC(NDS)-0833, 2021).", "Spin–orbit coupling is left out, which can move the gradients at and beside Te. In our tests it moved some heavy elements' by next to nothing, and Bi's in Bi₂Se₃ by over half.", "The remaining notes are on the crystal's structure and ground state.", "The gap in r²SCAN+rVV10 is typically 20 to 30% too narrow, by our tests.", "With spin–orbit coupling a gap in r²SCAN+rVV10 is usually too narrow, so it needn't be nearer the real one than the gap without."], "caution": "Some of these results are doubtful; see the notes after them.", "structure": {"cell": {"a": 6.141, "c": 11.774}, "sites": [["Cd", "4a", 0, 0, 0], ["Be", "4b", 0, 0, 0.5], ["Te", "8d", 0.3002, 0.25, 0.125]], "relaxed_in": "r²SCAN+rVV10", "starting_structure": "a calculated one from the Alexandria database"}, "values": {"sites": {"Cd": {"Vzz_1e21_V_per_m2": 3.64, "asymmetry": 0.0}, "Be": {"Vzz_1e21_V_per_m2": -0.029, "asymmetry": 0.0, "Vzz_axis": "along c", "isotope": "9Be", "quadrupole_coupling_size_MHz": 0.038, "highest_NQR_line_MHz": 0.019}, "Te": {"Vzz_1e21_V_per_m2": 2.32, "asymmetry": 0.86}}}, "ground_state": {"method": "r²SCAN+rVV10", "program": "dft", "energy_above_hull_meV_per_atom": 18, "magnetic_order": "none"}, "notes_on_the_results": {"notes": ["Where the asymmetry is near 1, Vzz's sign and axis say little."]}, "run_times": {"this_property": ["r²SCAN+rVV10 single point with electric field gradients (8 atoms, 200 k-points): 18 s on 4 vCPUs (AMD EPYC)."]}}